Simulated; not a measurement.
{"formula": "ZnMoO4", "space_group": "P-1", "property": "the electronic and static permittivities, Born charges and optical vibrations at Γ", "method": {"name": "the dielectric response, starting from the crystal as relaxed in BLYP", "program": "our DFT code", "run_in": "BLYP", "as_run": ["Our DFT code calculated the response to a field and the vibrations at Γ by perturbation theory in BLYP, for the relaxed crystal."], "by_quantity": ["birefringence: BLYP, of the electrons alone, at long wavelengths; in size", "refractive index: BLYP, of the electrons alone, at long wavelengths"], "in_general": "Perturbation theory gives the electronic permittivity and, except in most magnets, the Born charges. Where it can't take the ground state's functional, another stands in. Harmonic vibrations give the ions' part. Against measurements, r²SCAN's electronic permittivity was typically 5% off (HSE06's 2%), at worst 31% high or 66% low, and the top frequency 3%. Across 120 crystals, r²SCAN's static permittivity was typically 4% off below 20, and 21% above. Our DFT code gives the electrons' response and force constants. A repeat uses VASP. Our own scripts take slopes where runs give only forces or Berry phases, impose symmetry and sum rules, find the modes, and apply Gonze and Lee's formulas."}, "notes": ["Our DFT code calculated the response to a field and the vibrations at Γ by perturbation theory in BLYP, for the relaxed crystal."], "values": {"electronic_permittivity": 3.53, "static_permittivity": 9.6, "refractive_index": 1.879, "birefringence": 0.092, "lowest_optical_vibration_at_Γ_in_cm⁻¹": 48, "highest_vibration_at_Γ_without_the_longitudinal_shift_in_cm⁻¹": 943, "highest_vibration_at_Γ_with_the_longitudinal_shift_in_cm⁻¹": 954}, "structure": {"cell": {"a": 7.147, "b": 8.61, "c": 10.17, "alpha": 99.84, "beta": 105.84, "gamma": 102.39}, "sites": [["Zn", "2i", 0.0314, 0.1246, 0.2834], ["Zn", "2i", 0.25, 0.6895, 0.9103], ["Zn", "2i", 0.4643, 0.2723, 0.5307], ["Mo", "2i", 0.0161, 0.2748, 0.6288], ["Mo", "2i", 0.2996, 0.4082, 0.1557], ["Mo", "2i", 0.5003, 0.0251, 0.2429], ["O", "2i", 0.0238, 0.112, 0.7172], ["O", "2i", 0.0573, 0.273, 0.1489], ["O", "2i", 0.1381, 0.2511, 0.492], ["O", "2i", 0.136, 0.4664, 0.7515], ["O", "2i", 0.2398, 0.7365, 0.4552], ["O", "2i", 0.2453, 0.5535, 0.0594], ["O", "2i", 0.2654, 0.8563, 0.7711], ["O", "2i", 0.3407, 0.9052, 0.0771], ["O", "2i", 0.3625, 0.1505, 0.3239], ["O", "2i", 0.4475, 0.2987, 0.0839], ["O", "2i", 0.4421, 0.5122, 0.3353], ["O", "2i", 0.4362, 0.1086, 0.6507]], "relaxed_in": "BLYP", "starting_structure": "a measured one from the Crystallography Open Database"}, "notes_on_the_results": {"notes": ["Electronic permittivity ε∞, with the ions held: principal values of 3.35, 3.54 and 3.70, with a mean of 3.53. Well below the gap and above the vibrations, the mean gives a refractive index of 1.879, and the birefringence is 0.092.", "Born charges in e, as means over directions, with their range over an element's sites: Zn +2.69 to +3.21, Mo +3.51 to +3.95, O −2.04 to −1.41.", "Static permittivity, with the ions free and the cell held: principal values of 8.02, 8.12 and 12.5, with a mean of 9.56. Of the 6.03 that the ions add to the mean, 1.55 comes from the vibration at 126 cm⁻¹ (kinetic energy 60% Zn, 24% O and 16% Mo) and 0.56 from that at 145 cm⁻¹ (52% O, 32% Zn and 16% Mo). The polar vibrations' mean frequency, weighted by what each adds and taken over inverse squares, is 158 cm⁻¹. That leaves out those under 83 cm⁻¹, which together add only 0.10.", "Optical vibrations at Γ, without the longitudinal shift, run from 48 to 943 cm⁻¹, and number 105. The lowest one's kinetic energy is 44% Mo, 33% O and 22% Zn, and the highest one's 90% O and 10% Mo. With the field that a long polar wave brings, the highest frequency in any direction is 954 cm⁻¹."]}, "run_times": {"this_calculation": ["Our DFT code, BLYP DFPT Γ-point phonons, permittivity and Born charges with their ground state (36 atoms, 18 k-points, 18-point k-mesh for the density and further k-points of its own for the field's response): 1.9 min on 16 vCPUs (AMD EPYC)."]}}